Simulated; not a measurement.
{"formula": "Y3Al2", "space_group": "P4/mbm", "property": "Bader charges", "method": {"name": "r²SCAN, with Bader's analysis of the density", "program": "our DFT code", "known_error": "In our tests on over 100 crystals, our DFT code's and VASP's mean charges of an element differed by 0.01 e in the median, and by about 0.3 e at most, in perchlorates, where our DFT code's match a calculation with all the electrons."}, "notes": ["Sites are numbered by element in the order of the structure's list, and are given only where an element's atoms differ by 0.05 e or more.", "A Bader charge is not an oxidation state: in a salt it's usually smaller, and in an alloy it also counts how the atoms share the space.", "Our own script averages the atoms' charges, and gives any maximum of the density on a bond between two like atoms of a non-metal or metalloid to those atoms.", "Electrons between the atoms, as in an electride, count as an atom's unless the density has a maximum there."], "caution": "The crystal's structure or ground state is in some doubt; see the notes after the results.", "structure": {"cell": {"a": 7.95, "c": 4.251}, "sites": [["Y", "2a", 0, 0, 0], ["Y", "4h", 0.1762, 0.6762, 0.5], ["Al", "4g", 0.3818, 0.8818, 0]], "relaxed_in": "r²SCAN", "starting_structure": "a calculated one from the Alexandria database"}, "values": {"mean_charges_e": {"Y": 1.26, "Al": -1.88}, "charges_of_unlike_sites_e": {"Y1": 1.01, "Y2": 1.38}, "mean_basin_volumes_Å3": {"Y": 21.2, "Al": 35.3}}, "ground_state": {"method": "r²SCAN", "program": "our DFT code", "energy_above_hull_meV_per_atom": 28, "magnetic_order": "none"}, "notes_on_the_results": {"notes": ["The remaining notes are on the crystal's structure and ground state.", "The crystal lies 28 meV per atom above another structure of this formula, one built by analogy with a form of Y₃Ga₂, in space group I4/mcm.", "Another structure of this formula, one from the Materials Project in space group P4_2/mnm, lies 25 meV per atom below the crystal."]}, "run_times": {"this_property": ["Our DFT code, r²SCAN single point with Bader charges (10 atoms, 350 k-points): 23 s on 4 vCPUs (Intel Xeon)."]}}